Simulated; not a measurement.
{"formula": "AgCu2TaSe4", "space_group": "P-42m", "property": "point defect", "of": {"defect": "Se vacancy"}, "method": {"name": "DD-RSH-CAM supercell at one k-point, with the atoms held where r²SCAN+rVV10 left them after a search in PBEsol, and corrected for its size", "program": "VASP 6.6.1, with our DFT code for the band gap and the permittivities, and pydefect 0.10.1 for the correction", "known_error": "Seven anion vacancies' levels were 0.2 eV from measured ones on average."}, "notes": ["Charges from +2 to −2 were calculated, in a supercell of 48 atoms whose images lie 10.0 Å apart. There, at one mean-value k-point, away from Γ, VASP relaxed 13 defect structures with PBEsol, and then, with r²SCAN+rVV10, the best at each charge that the defect held. A relaxation stops, often at its first step in the second functional, once it is predicted to gain under 4 meV more in the first or 8 meV in the second, and that gain is counted. One that runs out of steps may have up to 50 meV left. The size correction (after Kumagai and Oba) uses a static permittivity of 6.1 to 6.7 by axis.", "The remaining notes are on the crystal's structure and ground state.", "r²SCAN+rVV10 puts Cu's and Ag's filled d levels too high, so such a compound's gap is typically 0.6 to 1.1 eV too narrow, and can close."], "caution": "Some of these results are doubtful; see the notes after them.", "structure": {"cell": {"a": 5.651, "c": 6.056}, "sites": [["Ag", "1a", 0, 0, 0], ["Cu", "2f", 0.5, 0, 0.5], ["Ta", "1c", 0, 0, 0.5], ["Se", "4n", 0.2555, 0.2555, 0.2748]], "relaxed_in": "r²SCAN+rVV10", "starting_structure": "a calculated one, made by putting other elements into a structure from the Materials Project or the Crystallography Open Database and relaxing it with the learned potential PET-OMat"}, "values": {"host_band_gap_eV": 2.81, "stable_charges": [1, 0, -1], "transition_levels": [{"charges": "+1/0", "above_valence_band_eV": 0.22, "below_conduction_band_eV": 2.59}, {"charges": "0/-1", "above_valence_band_eV": 2.71, "below_conduction_band_eV": 0.1}]}, "ground_state": {"method": "r²SCAN+rVV10", "program": "our DFT code", "energy_above_hull_meV_per_atom": 0, "magnetic_order": "none"}, "notes_on_the_results": {"notes": ["VASP then ran DD-RSH-CAM on five of the defect's structures and on the perfect cell, with the atoms held. Those are the states that were stable in r²SCAN or might become so, and the hybrid hasn't tested any other charge. The valence-band top is the perfect cell's highest level, moved by r²SCAN's step from its k-point to the true top, and the gap of 2.8 eV is DD-RSH-CAM's by our DFT code. These values leave out spin–orbit coupling, which narrows the ground state's gap by 0.03 eV. DD-RSH-CAM's share of exact exchange falls from 100% at short range to 16% at long range, which is the inverse of the crystal's electronic permittivity, and is half way between at 0.4 Å. Where a band edge is made of d levels whose shell isn't full, DD-RSH-CAM's gap can be far too wide: by 1 to 3 eV in the monoxides from MnO to NiO (Liu et al., 2020, J. Phys.: Condens. Matter 32, 015502). In our tests it is 0.7 eV too wide in TiO₂, whose shell is empty, and in LiCoO₂, whose cobalt has no moment, it is 6.5 eV where HSE06 gives 4.2. In our tests DD-RSH-CAM gives Cu₂O its measured gap, but makes those of CuCl, CuBr and CuI 0.5 to 0.8 eV too wide.", "As the Fermi level rises through the gap, the defect's charge goes from +1 to 0, then −1. (+1/0) lies 0.22 eV above the valence-band top and 2.59 eV below the conduction-band bottom. (0/−1) lies 2.71 eV above the valence-band top and 0.10 eV below the conduction-band bottom.", "Counting from the valence-band top, the study from r²SCAN+rVV10's energies, in HSE06's gap of 2.3 eV, has (+1/0) at 0.05 eV; (0/−1) at 1.88 eV. That puts (+1/0) 2.26 eV and (0/−1) 0.43 eV below HSE06's conduction-band bottom.", "At a charge of +1, with one unpaired electron and 77% of the atoms' spin on one Ta, its 2 nearest Cu (at first 2.42 Å away) move about 0.25 Å outwards, its nearest Ta (at first 2.46 Å away) moves about 0.15 Å outwards, and its nearest Ag (at first 2.63 Å away) moves by under 0.05 Å on average. At a charge of 0, one Ag atom nearby moves 1.1 Å towards the site, and then has 1 Ta at 2.76 Å, 2 Cu at 2.92 Å and 3 Se at 2.92 to 3.04 Å. At a charge of −1, with one unpaired electron and 55% of the atoms' spin on one Ta, one Ag atom nearby moves 2.3 Å, into the empty site, and then has 2 Cu at 2.62 Å and 1 Ta at 2.73 Å.", "At a charge of 0, DD-RSH-CAM leaves a force of 1.0 eV/Å, net of any in the perfect cell, on an atom, so that state might gain up to some tenths of an eV by relaxing.", "At a charge of −1 it has in effect become Ag on Se's site beside a vacancy of Ag. No barrier to that change was calculated, so a plain vacancy may persist, with other levels. Only the nearest neighbours are listed, so longer bonds may be left out.", "The level (0/−1) lies so near the conduction-band bottom that the charge −1 may not be stable."]}, "run_times": {"this_property": ["Our DFT code, r²SCAN DFPT permittivity and Born charges with their ground state (8 atoms, 5×5×5 k-mesh, further k-points of its own for the field's response): 80 s on 4 vCPUs (Intel Xeon Platinum 8259CL).", "Our DFT code, RPA@r²SCAN dielectric matrix at one q-point with its ground state (8 atoms, 2 k-points, 807 empty bands, 150 eV screening cutoff): 18 s on 16 vCPUs (Intel Xeon).", "Our DFT code, DD-RSH-CAM single point (8 atoms, 54 k-points): 70 s on 16 vCPUs (Intel Xeon).", "Our DFT code, DD-RSH-CAM's screened stand-in single point with band energies (8 atoms, 54 k-points, bands at 8 k-points): 2.2 min on 16 vCPUs (Intel Xeon).", "Our DFT code, r²SCAN single point, 2 runs (8 atoms): 6 s (48 k-points) and 15 s (192 k-points) on 4 vCPUs (AMD EPYC).", "Our DFT code, r²SCAN single point with band energies, 2 runs (8 atoms, 48 k-points): 6 s (bands at 13 k-points) and 16 s (bands at 41 k-points) on 4 vCPUs (AMD EPYC).", "Our DFT code, HSE06 single point with band energies (8 atoms, 54 k-points, bands at 8 k-points): 92 s on 16 vCPUs (Intel Xeon).", "Our DFT code, r²SCAN single point with band energies (8 atoms, 5×5×5 k-mesh, bands at 4 k-points): 7 s on 4 vCPUs (AMD EPYC).", "Our DFT code, r²SCAN DFPT Γ-point phonons, permittivity and Born charges with their ground state (8 atoms, 5×5×5 k-mesh, further k-points of its own for the field's response): 52 s on 16 vCPUs (Intel Xeon).", "pydefect, finite-size charge corrections, 18 runs: 2 s each on 4 vCPUs (AMD EPYC), summing to 36 s.", "Its runs, timed or not, include those on the perfect crystal, and the semilocal search for the defect's structures."]}}